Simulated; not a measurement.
{"formula": "ScGaO3", "space_group": "C2/c", "property": "Seebeck coefficient against doping and temperature", "of": {"carriers": "electrons"}, "method": {"name": "Boltzmann equation at a constant relaxation time, on r²SCAN's bands with spin–orbit coupling", "program": "The DFT code and BoltzTraP2 26.3.1"}, "notes": ["BoltzTraP2 interpolated the bands from 195 k-points that symmetry leaves distinct, and misses further points near the edges by about 1 meV.", "Each mass is that of one parabolic band with as many electrons and the same conductivity or Seebeck coefficient.", "The values without an axis are for grains of all orientations side by side. In so low a symmetry the axes are the conductivity's principal ones, which are found anew at each doping and temperature.", "While one sign of carrier conducts, the coefficient depends on how the relaxation time changes with energy, and not on its length. The second set of values has scattering in proportion to the density of states, which in doped crystals missed measurements by more, nearly always falling short, and sometimes had the wrong sign.", "Doping only moves the Fermi level in the static crystal's bands, which is crude at 10²¹ per cm³. Phonon drag and polarons are left out, and whether the crystal can be so doped or so heated isn't calculated.", "The remaining notes are on the crystal's structure and ground state.", "The gap in r²SCAN is typically 20 to 30% too narrow, by our tests."], "caution": "Some of these results are doubtful; see the notes after them.", "values": {"net_doping_per_cm3": [1e+18, 1e+19, 1e+20, 1e+21], "seebeck_coefficient_microvolt_per_K": {"300 K": [-414, -222, -76, -50], "600 K": [-513, -318, -147, -81], "900 K": [-592, -396, -217, -109]}, "seebeck_coefficient_with_scattering_by_density_of_states_microvolt_per_K": {"300 K": [-359, -173, -38, 52], "600 K": [-447, -252, -78, 41], "900 K": [-506, -309, -123, 18]}, "seebeck_coefficient_by_axis_microvolt_per_K": {"best conducting": {"300 K": [-416, -225, -80, -50], "600 K": [-519, -324, -155, -82], "900 K": [-600, -404, -225, -110]}, "second": {"300 K": [-415, -224, -78, -44], "600 K": [-516, -320, -150, -75], "900 K": [-593, -397, -216, -100]}, "third": {"300 K": [-407, -216, -64, -64], "600 K": [-495, -300, -125, -94], "900 K": [-572, -376, -198, -127]}}, "conductivity_over_relaxation_time_1e18_per_ohm_m_s": {"300 K": [0.051, 0.5, 4.5, 22], "600 K": [0.045, 0.44, 3.9, 21], "900 K": [0.035, 0.35, 3.2, 19]}, "conductivity_over_relaxation_time_by_axis_1e18_per_ohm_m_s": {"best conducting": {"300 K": [0.062, 0.61, 5.7, 33], "600 K": [0.056, 0.56, 5.2, 30], "900 K": [0.046, 0.46, 4.2, 27]}, "second": {"300 K": [0.054, 0.53, 4.8, 25], "600 K": [0.048, 0.48, 4.3, 23], "900 K": [0.039, 0.38, 3.5, 20]}, "third": {"300 K": [0.037, 0.36, 2.9, 8.7], "600 K": [0.03, 0.29, 2.4, 9.2], "900 K": [0.021, 0.21, 1.8, 9.1]}}, "fermi_level_above_the_conduction_band_bottom_eV": {"300 K": [-0.06, 0.01, 0.13, 0.37], "600 K": [-0.18, -0.06, 0.1, 0.34], "900 K": [-0.33, -0.15, 0.05, 0.31]}, "conductivity_mass_in_electron_masses": {"300 K": [0.56, 0.56, 0.63, 1.3], "600 K": [0.63, 0.64, 0.71, 1.4], "900 K": [0.79, 0.8, 0.89, 1.5]}, "seebeck_mass_in_electron_masses": {"300 K": [0.54, 0.54, 0.56, 1.7], "600 K": [0.58, 0.59, 0.64, 1.4], "900 K": [0.72, 0.72, 0.8, 1.3]}, "highest_power_factor_over_relaxation_time_1e10_W_per_m_K2_s": {"300 K": 5.5, "600 K": 14, "900 K": 22}, "doping_at_that_power_factor_per_cm3": {"300 K": 1e+21, "600 K": 1e+21, "900 K": 1e+21}, "seebeck_coefficient_at_that_power_factor_microvolt_per_K": {"300 K": -50, "600 K": -81, "900 K": -109}, "with_a_coefficient_of_at_least_100_microvolt_per_K": {"highest_power_factor_over_relaxation_time_1e10_W_per_m_K2_s": {"300 K": 3.0, "600 K": 9.8}, "doping_at_that_power_factor_per_cm3": {"300 K": 3e+19, "600 K": 3e+20}, "seebeck_coefficient_at_that_power_factor_microvolt_per_K": {"300 K": -136, "600 K": -101}}, "gap_of_these_bands_eV": 4.19}, "structure": {"cell": {"a": 9.752, "b": 9.09, "c": 5.386, "beta": 100.1}, "sites": [["Sc", "4e", 0, 0.0962, 0.25], ["Sc", "4e", 0, 0.7188, 0.25], ["Ga", "8f", 0.1953, 0.4077, 0.3], ["O", "8f", 0.1113, 0.0919, 0.6245], ["O", "8f", 0.1133, 0.2547, 0.1121], ["O", "8f", 0.138, 0.4244, 0.6116]], "relaxed_in": "r²SCAN", "starting_structure": "a calculated one from the Alexandria database"}, "ground_state": {"method": "r²SCAN", "program": "dft", "energy_above_hull_meV_per_atom": 7, "magnetic_order": "none"}, "notes_on_the_results": {"notes": ["The bands have a gap of 4.19 eV, against a gap of 4.19 eV without spin–orbit coupling.", "Within 0.3 eV of their bottom, the conduction bands have minima at Γ (one valley).", "The highest power factor is sought among the dopings of 10¹⁷ to 10²¹ per cm³ that give the coefficient the carriers' own sign, and leave the Fermi level within 0.5 eV of the gap. At 300, 600 and 900 K it is still rising at one of those limits. At 300 and 600 K its coefficient is under 100 μV/K in size, so the carriers' own conduction of heat would leave a poor thermoelectric.", "The remaining notes are on the crystal's structure and ground state.", "The crystal lies 7 meV per atom above another structure of this formula, one from the Materials Project in space group P6_3cm."], "on_the_method": {"known_error": "In our only tests with gaps over 1 eV in r²SCAN, on three oxides and TiCoSb, whose gaps reach 2.2 eV, it fell short of all 14 measured coefficients, typically by a third."}}, "run_times": {"this_property": ["r²SCAN+SOC single point with band energies, 3 runs (20 atoms, 48 k-points): from 22 s (bands at 55 k-points) to 53 s (bands at 145 k-points) on 16 vCPUs (AMD EPYC), summing to 1.8 min.", "BoltzTraP2, band interpolation and Boltzmann transport (20 atoms, 14 bands, 195 irreducible k-points): 5 s on 4 vCPUs (AMD EPYC).", "BoltzTraP2, band interpolation and search for valleys (20 atoms, 14 bands, 195 irreducible k-points): 2 s on 4 vCPUs (AMD EPYC).", "Together these used 30 vCPU-minutes."]}}